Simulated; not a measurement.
{"formula": "Sr6GaAl2", "space_group": "Immm", "property": "relaxed structure and formation energy", "method": {"name": "r²SCAN", "program": "dft", "known_error": "On alloys and other crystals with few anions or none in our tests, it missed measured formation enthalpies by 0.05 eV per atom and volumes by 1.5% on average. Its competing phases and elements may have used any of our builds. Put on one zero, their energies agreed within 0.13 meV per atom in nine of ten, but about one magnetic run in fifty ended in another state."}, "notes": ["The hull is built from a list of measured and predicted phases of these elements, in the same method. Most of those were relaxed by a learned potential and then loosely by DFT, which in a few left the potential's cell as it was.", "The states at the Fermi level are averaged over about 0.1 eV.", "A label such as Sr1 counts that element's sites, in the structure's order.", "The formation energy is relative to fcc Sr (ferromagnetic in r²SCAN, unlike the real metal; the moments lower that metal by about 8 meV per Sr atom), α-Ga and fcc Al.", "Our list of phases has no other structure of this formula, so none was compared."], "caution": "Some of these results are doubtful; see the notes after them.", "values": {"formation_energy_eV_per_atom": -0.145, "energy_above_hull_meV_per_atom": 86, "cohesive_energy_eV_per_atom": 2.45, "band_gap_eV": 0.0, "states_at_fermi_level_per_eV_per_atom": 0.73, "unenhanced_sommerfeld_coefficient_mJ_per_K2_per_mol_of_atoms": 1.73, "density_g_per_cm3": 3.12, "volume_Å3_per_atom": 38.39, "magnetic_order": "ferromagnetic", "kind_of_order_is_decided_in_this_method": false, "net_moment_μB_per_formula_unit": 1.44, "dimensions_of_bonding": 3, "is_polar": false, "nearest_neighbours_Å": {"Al–Al": 2.59, "Sr–Al": 3.35, "Sr–Ga": 3.47}, "neighbours": {"Sr1": "2 Al at 3.45 and 3.67 Å, 2 Ga at 3.54 and 3.59 Å and 9 Sr at 3.95 to 4.26 Å", "Sr2": "3 Al (2 at 3.35 and 1 at 3.40 Å), 1 Ga at 3.74 Å and 9 Sr at 3.87 to 4.25 Å", "Sr3": "1 Ga at 3.47 Å, 3 Al (2 at 3.51 and 1 at 3.57 Å) and 9 Sr at 3.84 to 4.25 Å", "Ga1": "8 Sr (4 at 3.47 and 4 at 3.59 Å)", "Ga2": "8 Sr (4 at 3.54 and 4 at 3.74 Å)", "Al1 and Al2": "1 Al at 2.59 to 2.89 Å and 8 Sr at 3.35 to 3.67 Å"}, "lowest_mixture_of_other_formulas": [{"formula": "Sr8Al7", "space_group": "P2_13", "share_of_atoms": 0.476, "formation_energy_eV_per_atom": -0.244, "structure_is_from": "the Materials Project"}, {"formula": "Sr", "share_of_atoms": 0.286}, {"formula": "Sr8Ga7", "space_group": "P2_13", "share_of_atoms": 0.238, "formation_energy_eV_per_atom": -0.481, "structure_is_from": "the Materials Project"}], "energy_above_that_mixture_meV_per_atom": 86}, "structure": {"cell": {"a": 11.056, "b": 10.932, "c": 11.435}, "sites": [["Sr", "8l", 0, 0.195, 0.2524], ["Sr", "8m", 0.29, 0, 0.3308], ["Sr", "8n", 0.2615, 0.1755, 0], ["Ga", "2a", 0, 0, 0], ["Ga", "2c", 0.5, 0.5, 0], ["Al", "4g", 0, 0.3678, 0], ["Al", "4j", 0.5, 0, 0.1132]], "relaxed_in": "r²SCAN", "before_relaxation": {"source": "a calculated one from the Alexandria database", "space_group": "Immm", "cell": {"a": 10.928, "b": 11.012, "c": 11.671}, "sites": [["Sr", "8l", 0, 0.1877, 0.2569], ["Sr", "8m", 0.3074, 0, 0.3359], ["Sr", "8n", 0.2637, 0.1722, 0], ["Ga", "2a", 0, 0, 0], ["Ga", "2c", 0.5, 0.5, 0], ["Al", "4g", 0, 0.3301, 0], ["Al", "4j", 0.5, 0, 0.1103]]}}, "notes_on_the_results": {"notes": ["DFT reaches this structure both by itself and after a learned potential has taken the relaxation's first steps. No distortion of lower symmetry was looked for, except any that an order of spins or orbitals brings, so the crystal may be unstable against one.", "A rougher run with slight opposed spins ended close enough in energy to parallel spins that those may not be the lowest, so the kind of order isn't decided.", "The crystal's relaxation moved far from the starting structure.", "DFT often gives a metal weak moments that the real one lacks, so this one's may not be real."]}, "run_times": {"relaxation_and_ground_state": ["The learned potential PET-MAD, first guess at the structure, which DFT may not use (18 atoms): 14 s on 4 vCPUs (AMD EPYC).", "r²SCAN single point, 2 runs (18 atoms, 16 k-points, spin-polarised): 32 s each on 4 vCPUs (AMD EPYC).", "r²SCAN single point, 22 runs: from 5 s (18 atoms, 72 k-points, light settings) to 2.8 min (36 atoms, 32 k-points, spin-polarised, light settings) on 16 vCPUs, summing to 17 min.", "r²SCAN relaxation, 9 runs (spin-polarised): from 39 s (18 atoms, 3×3×3 k-mesh, 4 steps) to 5.5 min (36 atoms, 32 k-points, 12 steps) on 16 vCPUs, summing to 25 min.", "r²SCAN single point with band energies (18 atoms, 5×5×5 k-mesh, bands at 70 k-points, spin-polarised): 49 s on 16 vCPUs (AMD EPYC).", "Together these used 12 vCPU-hours."]}}